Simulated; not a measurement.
{"formula": "V3AlC", "space_group": "Cmcm", "property": "relaxed structure and formation energy", "method": {"name": "r²SCAN", "program": "dft", "known_error": "On magnetic metals in our tests, it missed measured formation enthalpies by 0.08 eV per atom and volumes by 2% on average. Its competing phases and elements may have used one too. Put on one zero, their energies agreed within 0.13 meV per atom in nine of ten, but about one magnetic run in fifty ended in another state."}, "notes": ["A learned potential took the relaxation's first steps, and DFT finished it. No distortion of lower symmetry was looked for, except any that an order of spins or orbitals brings, so the crystal may be unstable against one.", "The hull is built from a list of measured and predicted phases of these elements, in the same method. Most of those were relaxed by a learned potential and then loosely by DFT, which in a few left the potential's cell as it was.", "In our tests the cohesive energies of 22 transition metals missed by 0.4 eV per atom on average, and a compound carries its elements' errors in proportion.", "The states at the Fermi level are averaged over about 0.1 eV.", "A label such as V1 counts that element's sites, in the structure's order.", "The formation energy is relative to bcc V, fcc Al and graphite."], "caution": "Some of these results are doubtful; see the notes after them.", "structure": {"cell": {"a": 2.92, "b": 10.242, "c": 8.147}, "sites": [["V", "4c", 0, 0.0357, 0.25], ["V", "8f", 0, 0.3701, 0.0285], ["Al", "4c", 0, 0.7511, 0.25], ["C", "4a", 0, 0, 0]], "relaxed_in": "r²SCAN", "before_relaxation": {"source": "a guess, made by putting other elements into a known structure and scaling its cell", "space_group": "Cmcm", "cell": {"a": 2.997, "b": 10.323, "c": 8.038}, "sites": [["V", "4c", 0, 0.039, 0.25], ["V", "8f", 0, 0.3725, 0.0394], ["Al", "4c", 0, 0.7462, 0.25], ["C", "4a", 0, 0, 0]]}}, "values": {"formation_energy_eV_per_atom": -0.435, "energy_above_hull_meV_per_atom": 68, "cohesive_energy_eV_per_atom": 5.48, "band_gap_eV": 0.0, "states_at_fermi_level_per_eV_per_atom": 0.43, "unenhanced_sommerfeld_coefficient_mJ_per_K2_per_mol_of_atoms": 1.02, "density_g_per_cm3": 5.23, "volume_Å3_per_atom": 12.18, "magnetic_order": "antiferromagnetic", "kind_of_order_is_decided_in_this_method": true, "net_moment_μB_per_formula_unit": 0.0, "dimensions_of_bonding": 3, "is_polar": false, "nearest_neighbours_Å": {"V–C": 1.99, "V–Al": 2.59}, "neighbours": {"V1": "2 C at 2.07 Å (160° apart), 3 Al (2 at 2.65 and 1 at 2.91 Å) and 10 V (4 at 2.86, 4 at 2.87 and 2 at 2.92 Å)", "V2": "2 C at 1.99 Å (94° apart), 3 Al (1 at 2.59 and 2 at 2.62 Å) and 9 V at 2.70 to 2.92 Å", "Al": "9 V at 2.59 to 2.91 Å and 2 Al at 2.92 Å", "C": "6 V (4 at 1.99 and 2 at 2.07 Å) [CV₆ octahedron, angles 86 to 94°]"}, "lowest_mixture_of_other_formulas": [{"formula": "V2AlC", "space_group": "P6_3/mmc", "share_of_atoms": 0.533, "formation_energy_eV_per_atom": -0.59, "structure_is_from": "the Materials Project"}, {"formula": "V3Al", "space_group": "Fm-3m", "share_of_atoms": 0.267, "formation_energy_eV_per_atom": -0.278, "structure_is_from": "our own calculations"}, {"formula": "V2C", "space_group": "Pnma", "share_of_atoms": 0.2, "formation_energy_eV_per_atom": -0.572, "structure_is_by_analogy": true}], "energy_above_that_mixture_meV_per_atom": 68}, "notes_on_the_results": {"notes": ["The V₂C in the mixture lies 9 meV per atom below a measured form, which is in space group Pbcn (COD 1533881).", "Another structure of this formula, one built by analogy with a form of Mn₃AlC, in space group Pm-3m, lies 88 meV per atom above the crystal.", "Only some starts reach its moments, and DFT often gives such a metal moments that the real one lacks, so this one's may not be real."]}, "run_times": {"relaxation_and_ground_state": ["The learned potential PET-OMat, first guess at the structure, which DFT may not use (10 atoms): 10 s on 4 vCPUs (AMD EPYC).", "r²SCAN single point, 13 runs (10 atoms): from 10 s (288 k-points, light settings) to 41 s (288 k-points, spin-polarised, light settings) on 4 vCPUs (AMD EPYC), summing to 4.6 min.", "r²SCAN single point, 11 runs (spin-polarised): from 11 s (20 atoms, 144 k-points, light settings) to 24 s (20 atoms, 162 k-points, light settings) on 16 vCPUs (AMD EPYC), summing to 3.1 min.", "r²SCAN relaxation, 3 runs: from 10 s (10 atoms, 432 k-points, 6 steps) to 34 s (20 atoms, 168 k-points, spin-polarised, 7 steps) on 16 vCPUs (AMD EPYC), summing to 59 s.", "r²SCAN single point with band energies (20 atoms, 400 k-points, bands at 192 k-points, spin-polarised): 35 s on 16 vCPUs (AMD EPYC).", "Together these used 94 vCPU-minutes."]}}